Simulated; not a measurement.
{"step": "Ir(MeCp)(chd)* + O* → Ir(cyclo[C(CH2)CHCHCHCH])(chd)* + OH*", "covered_by": "O*, 14 in the cell, or 7.7 a nm²", "abbreviations": {"MeCp": "methylcyclopentadienyl, C6H7", "chd": "1,3-cyclohexadiene, C6H8"}, "face": "Ir(211)", "about": "Part of a network of reactions for the thermal atomic layer deposition of Ir on itself. The slab was cut from the crystal at rev-vdW-DF2's lattice (a = 3.859 Å), and is 8.5 Å thick, with its lowest 50% of atoms held. It has (111) terraces three atoms wide, between (100) steps. In rev-vdW-DF2's tests of this slab with Cl, CO and an adatom, a finer k-mesh than the energies' moved an energy of adsorption by up to 0.008 eV (0.4%), a wider cell (where the site was the same) by 0.009 eV (0.5%), and more held layers by 0.02 eV (1.2%), where the percentages are of those energies' mean size.", "method": "Plane-wave PAW DFT in our DFT code. rev-vdW-DF2 made the structures and vibrations, from starts that learned potentials proposed, and r²SCAN+rVV10, optB88-vdW and RPBE are single points on those structures. optB88-vdW is close kin to rev-vdW-DF2, so their agreement shows little. RPBE has no dispersion, so it binds large fragments too weakly, to the slab and to each other. A star marks what is adsorbed. Energies are electronic, with no zero-point energy unless they say so. PET-MAD ran with D3 dispersion. The slab is Ir120, with its lowest 60 atoms held, in a cell of 1.82 nm² by 27.5 Å, with a dipole correction. Its k-mesh is 2×2 shifted for structures and 2×2 shifted for energies, which are extrapolated from a Gaussian smearing of 0.2 eV. Each energy had a search for lower electronic states. rev-vdW-DF2's also tested for a magnet, and the other methods have spin only where it found one. In a bond or a structure the slab's atoms are marked (s) and the layer's (l), and z is from the slab's highest atom under the layer alone. Atoms count as bonded within 1.22 times the sum of their covalent radii plus 0.1 Å, and hollows of different stacking aren't told apart. Wavenumbers are with the slab held still, so by the reduced mass the stretch of a bond to one of its atoms is too low, by up to about half where that atom is much the lighter. The layer is held still too, so the stretch of a heavy atom's bond to one of its light atoms can be several times too low. The layer's copies are spectators, and whatever the equation names is added to them. Every structure has that same count, which stay whole on the slab but are arranged anew, and its energy is taken against the layer alone, as its own search arranged it, which needn't be the lowest way. What is added can squeeze the spectators into the rest of a small cell, which can cost more than on a wide face at this coverage. Only a metal atom that is added, bare or in a complex, may bond to spectators, and not if one of its ligands is their like. Any other bond to one counts as another species, and so as another step. Whether such a layer would form, or last at a process's temperature, isn't tested here. Each reactant and product is at its lowest found, in a cell of its own with the whole layer. But Ir(MeCp)(chd)* was sought by landing the free molecule, so a lower form may lie behind a barrier. A path may pass through such a form, and the values still count from the given one.", "the_layer_alone_in_rev-vdW-DF2": {"copies_by_their_bonds": {"O to 2 Ir": 10, "O to 3 Ir": 4}}, "search": "The learned potential PET-MAD began 18 scans and 40 guesses with the bonds half made, tried tops in 112 further arrangements of the spectators, and refined the lowest. A further search put DFT's top on the clean face among the spectators. Another search began from a low pose of Ir(MeCp)(chd)* that DFT had relaxed. DFT tried only the lowest few paths, and a lower one may exist. Moves between sites, of the spectators too, are taken to be faster than the step.", "known_errors": ["Against 15 barriers of small molecules on Ru, Rh, Ir and NiAl, derived from measurements (three are those of functionals that match molecular beams, one of them RPBE), the mean absolute error was 0.41 eV (46% of the mean size) in rev-vdW-DF2, 0.50 (55%) in r²SCAN+rVV10, 0.35 (39%) in optB88-vdW and 0.16 (18%) in RPBE. On average rev-vdW-DF2 put the 7 from the gas 0.56 eV (77%) too low, the 5 splittings on the surface 0.29 eV (31%) too low and the 3 recombinations 0.28 eV (22%) too high. In rev-vdW-DF2, 29 differences between them of over 0.2 eV (0.87 on average) were 58% off, and 86% had the right sign. So rev-vdW-DF2 missed our pass mark (0.2 eV and 25%, with differences under 50% off and 85% right in sign). RPBE met it. Trends between faces are barely tested. No measured case had a halogen, a precursor or a large ligand, or was on Mo or a silicide.", "In all 26 whole reactions that were checked against tabulated enthalpies (of metal halides, carbonyls and RuO₄), all four methods put the way from the gaseous precursor to the film too far uphill, by a mean 1.6 to 1.9 eV a molecule (47% to 57% of the mean size). Their spread doesn't show this error, and how it's shared among the steps is unknown.", "That check is of clean faces. Among spectators only two values were checked, water's binding among O on Ru and CO's barrier to burning among O on Rh (with 0.44 of a layer, against the measured 0.5), and the mean absolute error was 0.18 eV (20% of the mean size) in rev-vdW-DF2, 0.33 (37%) in r²SCAN+rVV10, 0.18 (21%) in optB88-vdW and 0.27 (30%) in RPBE. These are too few for a pass.", "A lower arrangement may exist. A fragment that is no step's reactant has seldom had such a start.", "Of 161 random states and tops on covered faces, a search twice as long from another seed found one lower by over 0.1 eV for 29 (18%), by 1.12 eV at most, and only a higher one for 25. It found one for 1 of the 2 that had none.", "In 14 random cases with no spin in the narrower cells, VASP's r²SCAN+rVV10 gave the saddles' heights over their two ends within 0.008 eV of this program's on average (1.0% of their mean size), and 0.04 eV at worst."], "outcome": "The top is a saddle that was converged on DFT's forces, with a negative curvature along its mode. DFT relaxations from its two sides gave the structures before and after it. Those could stop at 0.05 eV/Å, so either may be a shelf and no true minimum.", "top_above_the_reactants_eV": {"covered": {"rev-vdW-DF2": 0.78, "r²SCAN+rVV10": 0.74, "optB88-vdW": 0.72, "RPBE": 0.94, "range": "0.22 eV, 28% of their mean size (0.06 eV without RPBE)"}, "clean": {"rev-vdW-DF2": 2.18, "r²SCAN+rVV10": 2.28, "optB88-vdW": 2.23, "RPBE": 2.51}}, "rise_of_the_top_from_the_clean_face_eV": {"rev-vdW-DF2": 2.46, "r²SCAN+rVV10": 2.34, "optB88-vdW": 2.2, "RPBE": 2.86, "range": "0.66 eV, 27% of their mean size (0.26 eV without RPBE)", "signs": "agree"}, "rates": {"about": "By transition-state theory, at kT/h over the highest in free energy of the top and the two sides, with no tunnelling, diffusion or count of equivalent paths. Where two fragments meet, a constant is per site, and is to be multiplied by both coverages. The adsorbate's atoms vibrate harmonically on a rigid slab, with imaginary modes and those under 50 cm⁻¹ raised to that, which understates the entropy of what is loosely bound. They leave out the layer's own vibrations and the entropy of its arrangements. The products apart have no energy here, so no rise to them is counted.", "°C": [200, 300, 400], "forward": {"rev-vdW-DF2_zero_point_change_to_the_top_eV": -0.08, "rev-vdW-DF2_prefactor_over_the_top_at_300_°C_per_s": "1.7e+12", "log10_rate_constant_per_s": {"rev-vdW-DF2": [4.8, 6.1, 7.0], "r²SCAN+rVV10": [5.3, 6.5, 7.3], "optB88-vdW": [5.4, 6.6, 7.4], "RPBE": [3.1, 4.7, 5.8], "range": [2.3, 1.9, 1.6], "range_without_RPBE": [0.6, 0.5, 0.4]}}}, "in_rev-vdW-DF2": {"apart": {"Ir(MeCp)(chd)*": "Ir to 3 Ir; C to 1 Ir (×4)", "O*": "O to 3 Ir"}, "along_the_path": {"before": {"eV_against_the_top_on_the_structures_mesh": -0.34, "parting_C2–H5_Å": 1.09, "forming_H5–O29_Å": 2.16, "bonded": "Ir to 2 Ir; C to 1 Ir (×4); O to 1 Ir"}, "top": {"eV_against_the_top_on_the_structures_mesh": 0.0, "parting_C2–H5_Å": 1.29, "forming_H5–O29_Å": 1.33, "bonded": "Ir to 3 Ir; C to 1 Ir (×3); O to 1 Ir"}, "after": {"eV_against_the_top_on_the_structures_mesh": -0.45, "parting_C2–H5_Å": 2.0, "forming_H5–O29_Å": 0.99, "bonded": "Ir to 2 Ir; C to 1 Ir (×3); O to 1 Ir"}}, "at_the_top": {"bonds_to_the_slab_Å": {"Ir1–Ir(s)": [2.81, 2.98, 3.07], "C7–Ir(s)": [2.23], "C9–Ir(s)": [2.13], "C11–Ir(s)": [2.16], "O29–Ir(s)": [1.95]}, "own_bonds_Å": {"C2–H5": 1.29, "C2–C6": 1.41, "C6–C7": 1.44, "C7–C9": 1.44, "C9–C11": 1.49, "Ir1–C13": 2.21, "C6–C13": 1.47, "C11–C13": 1.5, "Ir1–C15": 2.17, "Ir1–C17": 2.17, "C15–C17": 1.44, "Ir1–C19": 2.28, "C17–C19": 1.42, "C19–C21": 1.51, "C21–C24": 1.54, "Ir1–C27": 2.23, "C15–C27": 1.43, "C24–C27": 1.51, "Ir1–O29": 2.02}, "bader_charge_e": 0.26, "bader_charges_e": {"Ir1": 0.62, "C2": -0.13, "C6": 0.01, "C7": -0.1, "C9": -0.09, "C11": -0.07, "C13": -0.09, "C15": -0.09, "C17": -0.08, "C19": -0.07, "C21": 0.05, "C24": 0.05, "C27": -0.06, "O29": -0.86}, "work_function_eV": {"the_layer_alone": 6.82, "with_it": 5.12}, "wavenumbers_cm-1": "1082i 54 78 86 99 117 123 134 165 206 209 246 256 290 295 329 342 362 403 430 455 520 541 552 576 617 620 635 668 717 759 782 819 834 849 852 866 881 885 895 930 933 942 952 972 990 1001 1003 1008 1015 1038 1046 1111 1130 1155 1171 1192 1215 1221 1254 1274 1297 1299 1317 1328 1385 1389 1409 1430 1454 1459 1483 1523 2929 2941 2958 2975 2992 3014 3042 3081 3082 3094 3095 3100 3120 3125", "to_the_nearest_spectators_Å": ["H16–O(l) 2.24", "H20–O(l) 2.26", "H18–O(l) 2.58"], "structure_Å": "Ir1 0.00 0.00 1.42; C2 -0.33 3.36 2.63; H3 0.40 3.01 3.37; H4 -0.42 4.45 2.53; H5 0.28 2.81 1.64; C6 -1.48 2.58 2.44; C7 -2.79 3.05 2.04; H8 -3.10 4.07 2.27; C9 -3.68 1.93 1.91; H10 -4.75 1.97 2.10; C11 -2.88 0.68 2.09; H12 -3.37 -0.15 2.62; C13 -1.53 1.11 2.57; H14 -1.29 0.81 3.59; C15 1.61 -1.11 2.36; H16 2.58 -1.24 1.88; C17 0.50 -2.00 2.12; H18 0.57 -2.82 1.42; C19 -0.68 -1.66 2.83; H20 -1.59 -2.19 2.57; C21 -0.58 -1.23 4.28; H22 -1.54 -0.83 4.63; H23 -0.42 -2.15 4.86; C24 0.57 -0.22 4.49; H25 0.21 0.73 4.90; H26 1.29 -0.60 5.24; C27 1.32 0.00 3.21; H28 2.05 0.83 3.19; O29 0.79 1.80 0.95; Ir(s) -0.45 0.22 -1.52; Ir(s) 1.96 -0.66 -0.85; Ir(s) -2.49 -0.11 0.12; Ir(s) -3.17 2.48 -0.09; Ir(s) 1.43 2.04 -0.87; O(l) 4.47 -0.16 1.32; O(l) -1.39 -4.04 1.28; O(l) 1.73 -4.78 0.22"}}, "notes": ["Ir(MeCp)(chd)* is bound differently on the clean face (Ir to 5 Ir; C to 1 Ir (×7)), so the two faces' values are of unlike states.", "Some of the clean face's values are from a cell of another width."], "doubts": ["Some of these results are doubtful; see the notes after them."], "notes_on_the_results": {"doubts": ["Ir(MeCp)(chd)* has a ring that lies on the surface, and holds its Ir by only one carbon, so it's well on the way to splitting.", "In rev-vdW-DF2 1 of 6 starts of Ir(MeCp)(chd)* didn't stay as they were. The lowest of those became Ir(chd)* + (MeCp)*, 0.14 eV below the given state, which may be short-lived.", "Ir(MeCp)(chd)* on the clean face has a ring that lies on the slab, and holds its Ir by only one carbon, so it's well on the way to splitting.", "In rev-vdW-DF2 1 of 4 starts of Ir(MeCp)(chd)* on the clean face didn't stay as they were. The lowest of those became Ir(chd)* + (MeCp)*, 0.50 eV above the given state, which may be short-lived."]}, "run_times": ["a search for a fragment's layers with the learned potential PET-MAD (158 atoms): 4,424 s on 16 vCPUs (AMD EPYC).", "anneals by molecular dynamics, and relaxations with a learned potential, and not DFT (134 atoms): 85 s on one shared H100.", "relaxations with a learned potential, and not DFT (134 atoms): 1 s on one shared H100.", "rev-vdW-DF2 relaxation of a slab in our DFT code, 4 runs (134 atoms): 183 to 268 s each on 16 vCPUs (AMD EPYC, Intel Xeon).", "rev-vdW-DF2 single point on a slab in our DFT code, with a search for lower electronic states, 4 runs (134 to 163 atoms): 111 to 2,171 s each on 16 vCPUs (AMD EPYC, Intel Xeon).", "a search for a fragment's poses with the learned potential PET-MAD (148 atoms): 3,500 s on 16 vCPUs (Intel Xeon).", "a search for a step's saddles with the learned potential PET-MAD, 4 runs (149 to 163 atoms): 774 to 3,940 s each on 16 vCPUs (AMD EPYC, Intel Xeon).", "a search for a fragment's poses among spectators with the learned potential PET-MAD (162 atoms): 1,751 s on 16 vCPUs (AMD EPYC).", "rev-vdW-DF2 search for a saddle and its ends in our DFT code, with the learned potential PET-MAD choosing the steps, 4 runs (163 atoms): 1,950 to 8,591 s each on 16 vCPUs (AMD EPYC, Intel Xeon).", "r²SCAN+rVV10 single point on a slab in our DFT code, with a search for lower electronic states, 2 runs (134 to 163 atoms): 344 to 823 s each on 16 vCPUs (AMD EPYC, Intel Xeon).", "optB88-vdW single point on a slab in our DFT code, with a search for lower electronic states, 2 runs (134 to 163 atoms): 165 to 332 s each on 16 vCPUs (AMD EPYC, Intel Xeon).", "RPBE single point on a slab in our DFT code, with a search for lower electronic states, 2 runs (134 to 163 atoms): 146 to 224 s each on 16 vCPUs (Intel Xeon).", "rev-vdW-DF2 force constants of an adsorbate by finite differences in our DFT code, 5 runs (163 atoms): 2,343 to 5,950 s each on 16 vCPUs (AMD EPYC, Intel Xeon)."]}